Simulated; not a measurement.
{"material": "amorphous SiO₂/largely crystalline HfO₂ with an oxide layer of 50% C and 50% Dy", "family": "dipole layers between amorphous silica and largely crystalline hafnia", "design": {"dopant": "Dy", "codopant": "C", "share": 50}, "added_cations_1e14_per_cm2": {"C": 3.63, "Dy": 3.63}, "method": "Learned potentials made this structure. NEP89 quenched the two films, and PET-MAD relaxed them, and then, with every mass set to 25 u, melted the middle of the stack at 5000 K, held it at 3200 K for 4.5 ps, cooled it to 1400 K in 9 ps and then to 100 K, and relaxed it. r²SCAN in our DFT code at 500 eV (PAW, Γ point, dipole correction) then relaxed it for up to 12 steps, towards 0.12 eV/Å. Atoms tagged 0 stayed where the potentials put them, and those tagged 2 moved as one body. The undoped stacks' and crystalline oxides' values were calculated beforehand in our DFT code, with the same PAW files. A threshold shift is the vacuum step of a blank, which is the same stack with a layer of HfO₂, less this stack's. The learned potential is poor for open 4f shells, so it melted Y in place of Dy, and only the DFT relaxation tells the two apart. There Dy is trivalent, with its 4f electrons held in the core, so their levels are left out of the gap. In trials with C alone, no chain of bonds joined the silica to the hafnia in 12 of 16 cells. The shift of such a cell is that of two separate faces with the oxide between them, and not of a bonded gate stack. About half of the carbon was free CO₂.", "check_against_measurements": "This method missed its check: for six elements, differences between mean shifts were 0.32 V off, where 0.25 was allowed and predicting no change gives 0.44. That supports a large change's direction, and not its size. The other quantities are unchecked. No measured shift was compared for C. Measured with Dy alone, in other stacks: about −0.25 V from a 1 nm cap, of which an unknown share reached the interface (Van Elshocht et al., Journal of Vacuum Science and Technology B 27, 209, 2009).", "limits": "There is no silicon channel, gate metal or fixed charge, and the layer was put at the interface by hand. The potentials have no explicit long-range electrostatics. PET-MAD's energies favour large dipoles more than r²SCAN's do, so it probably exaggerates differences between layers. The slab's free faces can set its gap. The melt's height is fixed by an assumed volume for each oxide, which the added thickness mostly repeats.", "note": "This is one small glass. Its step scatters from glass to glass by 0.6 to 1.2 V, depending on the layer, so only the mean of many is a prediction. A state's shares are as our DFT code divides it among the atoms, and another division would give other shares.", "caution": "Some of these results are doubtful; see the notes after them.", "zero_of_the_shifts": "The blank only adds HfO₂ to HfO₂, which should shift nothing, yet its vacuum step lies 0.26 ± 0.05 V from that of the stack with no layer, for an unknown cause. So the zero of these shifts is unsure by about that much, and those from the blank were mostly more negative than the measured ones.", "threshold_shift_of_all_cells_V": {"mean": -0.302, "standard_error": 0.087, "cells": 124, "mean_from_the_stack_with_no_layer": -0.033}, "r2SCAN": {"vacuum_step_hafnia_less_silica_eV": -0.884, "slab_gap_eV": 4.345, "highest_filled_state_shares": {"Si": 0.0, "O": 0.95, "Hf": 0.04, "C": 0.0, "Dy": 0.0}, "lowest_empty_state_shares": {"Si": 0.0, "O": 0.39, "Hf": 0.54, "C": 0.04, "Dy": 0.02}, "threshold_shift_V": -0.511, "largest_force_left_eV_per_angstrom": 1.037, "dopants": {"C": {"effective_coordination_number": 2.21, "oxygen_bond_angstrom": 1.188, "share_of_its_oxygens_on_Si": 0.0, "share_of_its_oxygens_on_Hf": 0.22}, "Dy": {"effective_coordination_number": 5.69, "oxygen_bond_angstrom": 2.266, "share_of_its_oxygens_on_Si": 0.11, "share_of_its_oxygens_on_Hf": 0.79}}, "Si_O_Si_bridges": 47, "oxygens_on_one_Si": 2, "O_O_bonds": 0}, "structure_from_the_learned_potentials": {"cell_angstrom": [10.5, 10.5, 30.0], "elements": "Si O O Si O O O O O O O O O O Si O O O O Si O Si O Si O O O Si O O Si O Si Si O O O O O Si O O Si Si Si Si Si O O O O O O Si Si O O O Si Si Si Si O O O O O O Si Si O O O O Hf O O Hf Hf O O Hf O O O O O Hf Hf O O Hf Hf O O Hf O O O O O Hf O O O Hf Hf Hf O O Hf O O O Hf O O O O O O O O Hf O Hf Hf Hf Hf O O O O O O O O Hf Hf Hf Hf O O O O O O O C O O Dy Dy O O C O O O Dy O O C C Dy O", "tags": "1001111100110100100000001010110110011001000101000001100100111100111110012212212222211111122211212111212122211212122211221122112121112212122211111111111111111111111111", "positions_angstrom": [[5.402, 5.163, 10.081], [6.033, 1.217, 6.451], [3.886, 8.082, 8.767], [2.972, 3.308, 11.177], [1.323, 1.027, 12.26], [0.546, 6.465, 11.99], [10.323, 0.29, 10.028], [6.834, 4.521, 10.556], [4.447, 2.524, 8.177], [1.002, 2.716, 5.414], [3.322, 2.661, 12.623], [7.743, 2.216, 11.445], [8.086, 0.843, 8.136], [1.506, 7.815, 9.899], [3.244, 1.565, 8.707], [6.092, 9.52, 7.983], [1.578, 4.098, 11.398], [9.304, 9.105, 8.185], [6.905, 5.936, 6.179], [1.547, 9.244, 6.018], [5.449, 5.414, 8.43], [9.769, 4.477, 8.646], [0.288, 3.91, 7.546], [2.596, 6.413, 6.141], [6.52, 0.242, 12.533], [10.462, 9.365, 5.738], [7.898, 10.185, 10.389], [6.982, 0.121, 7.153], [4.687, 6.389, 13.843], [4.153, 4.216, 10.54], [2.14, 1.703, 6.029], [9.324, 4.366, 11.75], [4.5, 7.075, 12.422], [4.805, 9.402, 8.954], [7.857, 9.764, 6.085], [8.915, 3.336, 9.404], [2.963, 7.533, 12.074], [8.753, 5.523, 7.956], [1.642, 5.239, 5.543], [2.723, 1.214, 13.108], [5.622, 3.816, 6.278], [9.032, 7.354, 6.122], [8.516, 5.862, 6.392], [7.866, 0.627, 11.722], [4.952, 2.414, 6.627], [0.186, 0.067, 11.643], [9.152, 8.893, 6.55], [4.192, 6.049, 6.121], [2.104, 0.169, 5.477], [2.278, 7.878, 5.436], [9.487, 4.816, 5.531], [2.782, 2.049, 10.156], [0.701, 9.063, 11.962], [5.515, 5.344, 6.794], [2.284, 7.912, 8.518], [5.176, 9.644, 10.498], [2.138, 6.531, 7.696], [2.01, 1.713, 7.665], [8.964, 10.375, 9.164], [1.465, 7.714, 11.503], [0.267, 5.034, 11.285], [8.165, 3.632, 10.818], [3.814, 0.082, 8.545], [1.738, 9.137, 7.621], [0.101, 5.335, 9.714], [9.29, 0.341, 12.463], [5.177, 6.481, 11.04], [3.828, 0.128, 12.591], [5.18, 9.95, 12.071], [0.465, 4.179, 5.956], [3.65, 2.209, 5.679], [5.303, 8.506, 12.808], [7.275, 10.057, 24.52], [2.027, 3.046, 24.537], [10.154, 6.543, 19.318], [2.027, 10.051, 24.525], [4.471, 6.543, 24.586], [7.534, 8.421, 20.486], [5.9, 3.046, 23.046], [9.715, 3.05, 24.583], [7.275, 3.053, 24.513], [0.655, 10.051, 23.053], [9.716, 6.553, 24.577], [3.409, 6.425, 20.547], [8.719, 10.288, 20.084], [3.704, 4.902, 18.314], [3.31, 2.951, 20.168], [2.021, 4.734, 17.228], [7.525, 4.656, 20.491], [2.027, 6.553, 24.536], [4.471, 3.041, 24.581], [0.657, 3.052, 23.062], [4.903, 6.527, 19.139], [3.608, 8.086, 18.657], [10.04, 4.801, 22.768], [10.29, 9.977, 18.751], [2.063, 8.299, 22.574], [0.872, 9.964, 20.829], [0.908, 6.54, 20.966], [0.944, 10.018, 16.911], [7.312, 8.3, 22.568], [2.221, 4.679, 20.522], [10.038, 8.302, 22.762], [0.96, 3.082, 21.022], [2.066, 4.803, 22.58], [8.57, 8.301, 24.15], [3.319, 1.294, 24.159], [7.437, 1.338, 20.43], [6.258, 3.783, 14.99], [7.313, 4.809, 22.564], [2.035, 1.325, 20.423], [4.47, 10.043, 24.584], [1.006, 4.988, 18.898], [9.716, 10.051, 24.576], [8.566, 1.301, 24.147], [7.31, 1.302, 22.562], [6.07, 3.111, 20.914], [8.921, 8.136, 18.79], [10.039, 1.304, 22.763], [4.784, 1.294, 22.762], [6.374, 4.996, 18.863], [5.704, 6.68, 16.895], [4.789, 4.797, 22.771], [3.319, 8.293, 24.159], [8.523, 3.014, 20.134], [7.582, 6.929, 17.559], [8.567, 4.801, 24.151], [2.391, 8.374, 20.41], [5.901, 10.047, 23.051], [3.335, 10.205, 20.114], [6.28, 9.972, 20.947], [8.566, 8.043, 13.419], [2.063, 1.306, 22.574], [4.787, 8.295, 22.768], [1.715, 6.299, 16.24], [7.277, 6.552, 24.53], [0.504, 4.483, 14.117], [0.658, 6.552, 23.059], [5.906, 6.547, 23.056], [3.322, 4.794, 24.164], [2.034, 1.214, 16.64], [6.083, 6.662, 20.905], [0.918, 1.183, 18.772], [7.979, 8.399, 16.188], [6.572, 10.053, 16.47], [3.703, 1.399, 17.676], [3.999, 9.156, 16.2], [7.572, 5.692, 15.023], [9.55, 8.144, 14.025], [9.331, 2.984, 14.683], [6.372, 8.122, 18.841], [2.187, 8.249, 16.838], [5.485, 8.03, 15.2], [6.234, 1.256, 18.867], [1.422, 3.048, 16.487], [10.173, 3.726, 14.403], [0.97, 8.203, 18.878], [8.651, 6.398, 20.621], [0.026, 8.245, 14.642], [5.005, 3.037, 18.845], [8.685, 10.297, 17.219], [9.009, 5.648, 17.905], [7.764, 9.66, 16.66], [6.9, 4.736, 14.992], [4.879, 10.052, 18.271], [2.474, 1.088, 14.681]]}, "structure_after_r2SCAN": {"cell_angstrom": [10.5, 10.5, 30.0], "elements": "Si O O Si O O O O O O O O O O Si O O O O Si O Si O Si O O O Si O O Si O Si Si O O O O O Si O O Si Si Si Si Si O O O O O O Si Si O O O Si Si Si Si O O O O O O Si Si O O O O Hf O O Hf Hf O O Hf O O O O O Hf Hf O O Hf Hf O O Hf O O O O O Hf O O O Hf Hf Hf O O Hf O O O Hf O O O O O O O O Hf O Hf Hf Hf Hf O O O O O O O O Hf Hf Hf Hf O O O O O O O C O O Dy Dy O O C O O O Dy O O C C Dy O", "tags": "1001111100110100100000001010110110011001000101000001100100111100111110012212212222211111122211212111212122211212122211221122112121112212122211111111111111111111111111", "positions_angstrom": [[5.395, 5.121, 10.06], [6.033, 1.217, 6.451], [3.886, 8.082, 8.767], [2.968, 3.276, 11.208], [1.318, 0.974, 12.18], [0.526, 6.41, 11.992], [10.311, 0.259, 10.024], [6.811, 4.465, 10.552], [4.447, 2.524, 8.177], [1.002, 2.716, 5.414], [3.331, 2.565, 12.623], [7.724, 2.162, 11.422], [8.086, 0.843, 8.136], [1.445, 7.807, 9.866], [3.244, 1.565, 8.707], [6.092, 9.52, 7.983], [1.568, 4.049, 11.478], [9.304, 9.105, 8.185], [6.905, 5.936, 6.179], [1.547, 9.244, 6.018], [5.449, 5.414, 8.43], [9.769, 4.477, 8.646], [0.288, 3.91, 7.546], [2.596, 6.413, 6.141], [6.523, 0.146, 12.536], [10.462, 9.365, 5.738], [7.895, 10.15, 10.379], [6.982, 0.121, 7.153], [4.558, 6.167, 13.628], [4.136, 4.206, 10.57], [2.14, 1.703, 6.029], [9.312, 4.3, 11.741], [4.448, 6.992, 12.289], [4.805, 9.402, 8.954], [7.857, 9.764, 6.085], [8.901, 3.328, 9.383], [2.929, 7.512, 11.971], [8.753, 5.523, 7.956], [1.642, 5.239, 5.543], [2.732, 1.084, 13.005], [5.622, 3.816, 6.278], [9.032, 7.354, 6.122], [8.516, 5.862, 6.392], [7.852, 0.575, 11.722], [4.952, 2.414, 6.627], [0.161, 0.01, 11.634], [9.152, 8.893, 6.55], [4.192, 6.049, 6.121], [2.104, 0.169, 5.477], [2.278, 7.878, 5.436], [9.487, 4.816, 5.531], [2.768, 2.057, 10.144], [0.649, 8.998, 11.983], [5.515, 5.344, 6.794], [2.284, 7.912, 8.518], [5.262, 9.553, 10.471], [2.138, 6.531, 7.696], [2.01, 1.713, 7.665], [8.954, 10.364, 9.162], [1.412, 7.671, 11.468], [0.255, 4.97, 11.302], [8.15, 3.584, 10.804], [3.814, 0.082, 8.545], [1.738, 9.137, 7.621], [0.126, 5.28, 9.729], [9.276, 0.3, 12.457], [5.176, 6.489, 10.919], [3.82, 0.049, 12.385], [5.203, 9.844, 12.041], [0.465, 4.179, 5.956], [3.65, 2.209, 5.679], [5.239, 8.398, 12.787], [6.867, 9.448, 24.132], [1.62, 2.436, 24.149], [9.808, 5.956, 18.892], [1.62, 9.441, 24.137], [4.063, 5.934, 24.198], [7.233, 7.898, 20.117], [5.492, 2.437, 22.658], [9.307, 2.44, 24.195], [6.867, 2.444, 24.126], [0.247, 9.442, 22.666], [9.309, 5.944, 24.189], [2.994, 5.824, 20.207], [8.348, 9.705, 19.72], [3.397, 4.288, 18.011], [2.974, 2.392, 19.898], [1.795, 4.135, 16.809], [7.13, 4.114, 20.128], [1.619, 5.944, 24.148], [4.063, 2.431, 24.193], [0.249, 2.443, 22.674], [4.506, 5.949, 18.799], [3.238, 7.519, 18.38], [9.632, 4.191, 22.38], [9.948, 9.378, 18.37], [1.656, 7.689, 22.186], [0.468, 9.34, 20.429], [0.49, 5.937, 20.582], [0.598, 9.444, 16.552], [6.904, 7.691, 22.181], [1.838, 4.085, 20.136], [9.63, 7.693, 22.374], [0.577, 2.479, 20.614], [1.659, 4.194, 22.193], [8.162, 7.692, 23.763], [2.911, 0.684, 23.771], [7.124, 0.808, 20.065], [5.175, 3.346, 15.506], [6.905, 4.199, 22.177], [1.712, 0.758, 20.046], [4.062, 9.434, 24.196], [0.732, 4.49, 18.437], [9.308, 9.442, 24.189], [8.158, 0.692, 23.76], [6.902, 0.692, 22.174], [5.7, 2.536, 20.514], [8.567, 7.552, 18.412], [9.631, 0.695, 22.376], [4.376, 0.685, 22.374], [6.132, 4.525, 18.392], [5.179, 6.239, 16.655], [4.381, 4.188, 22.383], [2.911, 7.684, 23.771], [8.171, 2.483, 19.779], [7.169, 6.268, 17.276], [8.159, 4.191, 23.763], [1.981, 7.756, 20.075], [5.493, 9.437, 22.663], [2.969, 9.577, 19.913], [5.88, 9.387, 20.526], [8.535, 7.546, 13.221], [1.655, 0.696, 22.186], [4.379, 7.685, 22.38], [1.792, 5.689, 15.763], [6.869, 5.943, 24.142], [-0.492, 4.149, 14.552], [0.25, 5.942, 22.671], [5.498, 5.938, 22.668], [2.914, 4.185, 23.776], [1.82, 0.561, 16.413], [5.671, 5.938, 20.545], [0.574, 0.575, 18.42], [7.454, 7.817, 15.898], [6.194, 9.582, 16.224], [3.323, 0.811, 17.675], [3.527, 8.873, 16.086], [6.863, 4.873, 15.133], [9.414, 7.512, 13.971], [8.512, 2.413, 14.892], [6.023, 7.534, 18.563], [1.843, 7.651, 16.525], [5.096, 7.746, 15.128], [5.952, 0.714, 18.508], [1.191, 2.392, 16.216], [9.267, 3.276, 14.733], [0.612, 7.591, 18.472], [8.261, 5.816, 20.177], [-0.207, 7.475, 14.727], [4.648, 2.447, 18.509], [8.348, 9.678, 16.856], [8.75, 5.127, 17.397], [7.36, 9.097, 16.361], [5.984, 4.138, 15.315], [4.539, 9.485, 18.229], [2.519, 0.742, 14.535]]}, "notes_on_the_results": {"known_limit": "Where our DFT code holds a lanthanide's 4f shell in the core, it uses pslibrary's PAW files with an added f projector. That projector was set by agreement with VASP, so a repeat in VASP isn't wholly independent. "}, "run_times": ["melt and quench of 2 cells with the learned potential PET-MAD, 64 runs (166 atoms): 3,417 to 6,874 s each on 4 vCPUs (AMD EPYC, Intel Xeon).", "r²SCAN relaxation in our DFT code, 124 runs (166 atoms): 164 to 922 s each on 16 vCPUs (AMD EPYC, Intel Xeon).", "HSE06 single point in our DFT code, 4 runs (166 atoms): 474 to 797 s each on 16 vCPUs (AMD EPYC, Intel Xeon)."]}